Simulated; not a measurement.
{"formula": "La6Mg23Ru", "space_group": "Fm-3m", "property": "a calculation that gave no result", "of": {"calculation": "the Boltzmann equation for a metal", "settings": {"spin-orbit": false, "functional": "r2SCAN"}}, "method": {"name": "An attempt at harmonic phonons and their coupling to the electrons by linear response in r²SCAN, without spin–orbit coupling, and then at the Boltzmann equation", "program": "dft"}, "structure": {"cell": {"a": 14.637}, "sites": [["La", "24e", 0.3042, 0, 0], ["Mg", "4a", 0, 0, 0], ["Mg", "24d", 0, 0.25, 0.25], ["Mg", "32f", 0.1213, 0.1213, 0.1213], ["Mg", "32f", 0.3263, 0.3263, 0.3263], ["Ru", "4b", 0.5, 0.5, 0.5]], "relaxed_in": "r²SCAN", "starting_structure": "a calculated one from the Alexandria database"}, "ground_state": {"method": "r²SCAN", "program": "dft", "energy_above_hull_meV_per_atom": 0, "magnetic_order": "none"}, "notes_on_the_results": {"notes": ["It was stopped before it finished."]}, "run_times": {"this_calculation": ["r²SCAN single point (30 atoms, 16 k-points): 9 s on 4 vCPUs (Intel Xeon).", "r²SCAN single point (30 atoms, 5×5×5 k-mesh): 10 s on 16 vCPUs (Intel Xeon).", "r²SCAN relaxation (30 atoms, 4×4×4 k-mesh, 2 steps): 18 s on 16 vCPUs (Intel Xeon).", "r²SCAN DFPT electron–phonon coupling with its ground state, Boltzmann resistivity and Eliashberg equations, unfinished (30 atoms, 32 k-points, 4-point q-mesh): 20 h on 60 vCPUs (Intel Xeon).", "Together these used 1200 vCPU-hours."]}}